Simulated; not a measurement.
{"formula": "Rb3AsO4", "space_group": "Pnma", "property": "spin–orbit splittings at the band edges", "method": {"name": "r²SCAN with spin–orbit coupling", "program": "dft", "known_error": "In our tests on 11 semiconductors with no atom heavier than tellurium, r²SCAN's split-off energies were typically 5% under the measured ones (in Carrier and Wei, arXiv:cond-mat/0403409), while its gaps are usually too narrow, and its spin splittings have had only one test against measurement (Sakano et al., arXiv:1205.3005)."}, "notes": ["The bands, and so the gap, were made self-consistent with spin–orbit coupling, with no atom moved.", "The crystal has an inversion, which with time reversal keeps every level twofold, so no band's spins are split.", "Coordinates of k are in the reciprocal axes of the conventional cell.", "The remaining notes are on the crystal's structure and ground state.", "The gap in r²SCAN is typically 20 to 30% too narrow, by our tests."], "caution": "The crystal's structure or ground state is in some doubt; see the notes after the results.", "structure": {"cell": {"a": 11.938, "b": 8.595, "c": 6.365}, "sites": [["Rb", "4c", 0.0701, 0.25, 0.138], ["Rb", "8d", 0.1446, 0.007, 0.696], ["As", "4c", 0.3859, 0.25, 0.7805], ["O", "4c", 0.266, 0.25, 0.925], ["O", "4c", 0.4962, 0.25, 0.9506], ["O", "8d", 0.1092, 0.5874, 0.1294]], "relaxed_in": "r²SCAN", "starting_structure": "a calculated one from the Materials Cloud three-dimensional crystals database, as copied in the data set Massive Atomic Diversity"}, "values": {"r²SCAN_gap_without_the_coupling_eV": 4.17, "r²SCAN_gap_with_the_coupling_eV": 4.17, "valence_top_at": "near k = (0, 0, 0.25)", "conduction_bottom_at": "Γ", "valence_spin_splitting_meV": 0, "valence_spin_splitting_coefficient_α_eV_Å": 0, "conduction_spin_splitting_meV": 0, "conduction_spin_splitting_coefficient_α_eV_Å": 0}, "ground_state": {"method": "r²SCAN", "program": "dft", "energy_above_hull_meV_per_atom": 0, "magnetic_order": "none"}, "notes_on_the_results": {"notes": ["Without the coupling, neither edge is a threefold level that lies clear of the other bands, so no split-off energy is given.", "The remaining notes are on the crystal's structure and ground state.", "Only estimates put some other structures of this formula higher, so one may still be lower. They rest partly on a stored DFT result in the DFT code's r²SCAN+rVV10, shifted by a fit to the scale of the DFT code's r²SCAN, and partly on a structure that a learned potential relaxed, and DFT didn't."]}, "run_times": {"this_property": ["r²SCAN+SOC single point with band energies (32 atoms, 18 k-points, with a search for the band edges over many further k-points): 39 s on 16 vCPUs (AMD EPYC)."]}}